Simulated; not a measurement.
{"what": "Modifying a surface, as before an etch: added O, on bare Al(100)", "coverage": "4 O atoms in the cell, which is 3.1 per nm², or 1/4 for each (1×1) cell of the unreconstructed face", "series": "The coverage changes, through 1, 4, 8, 12, 16, 24 and 32 in the cell.", "method": "Plane-wave PAW DFT in our DFT code, with a smooth cutoff centred on 570 eV, a Γ-centred 3×3 mesh, a dipole correction, and Gaussian smearing of 0.2 eV, extrapolated to zero. Slabs and gases were relaxed in r²SCAN+rVV10. RPBE and rev-vdW-DF2 are single points on the r²SCAN+rVV10 structures and lattice, and of those only rev-vdW-DF2 has dispersion. The cell keeps the untreated lattice, so a modified layer can be strained. Energies have no zero-point, thermal or spin–orbit terms, and none is a barrier. Each slab's energy had a search for lower electronic states, spin-polarised ones included. Each gas is the lowest of a few shapes, in each functional's own lowest spin, which needn't be the measured ground state.", "starting_surface": "Al₈₀, over 127.3 Å². The slab was cut from the bulk crystal, with 5 atomic layers. The lowest 2 are held at the bulk's places.", "search": "Basin hopping with short anneals, on the learned potentials PET-MAD-XS and PET-MAD-S (1.6), which have no spin, tried 6,852 structures, with the added atoms on the surface, in its bonds and beneath it. From the lowest, 200 more were tried on another learned potential. The lowest structures with other added elements were also tried here, first on a learned potential. The surface's own atoms could move, but none was added or lost. A structure didn't count if a molecule had come off, if two like added atoms had bonded, if one lay among the held atoms, or if it stood over 6 Å above the starting top. DFT calculated 20 of them and relaxed 4, with PET-MAD-S choosing the optimiser's steps. DFT ranked them without spin, apart from the few that had a search for lower states. The lowest in this cell needn't be the real surface's form, nor one that it can reach.", "known_errors": "This kind's check against measurements passed for structures, and missed for energies and levels. In r²SCAN+rVV10, 25 bond lengths of adatoms on metals, Si and Ge were off by a mean 1.3% (0.03 Å), and the commonest site was right in all 30 layers, though for I on Ni(100) the lowest structure was a rebuilt one, and not the measured overlayer. It overbound H, O, Cl and I on metals by a mean 12% of the bond to the free atom (0.41 eV in 14 cases, against a mark of 8%), and by 28% in the four with a halogen. On those 14, rev-vdW-DF2 erred by 12% and RPBE by 5%. They take the lowest calculated coverage, which can be below the measured one. In r²SCAN+rVV10, eight changes of a work function, ionisation energy or electron affinity were off by a mean 38% (0.51 eV, against a mark of 25%), and 11 of 12 measured signs were right. The largest error was 87% (2.6 eV), for O on diamond, where the search found a rebuilt layer that the real surface needn't have. Against nine measured enthalpies of reactions among main-group gases, the bare electronic energies were off by a mean 2% (0.16 eV) in r²SCAN+rVV10, 8% in RPBE, 5% in rev-vdW-DF2 and 2% in HSE06. Against four of tungsten's fluorides, which also lack spin–orbit coupling, r²SCAN+rVV10 overbound by a mean 7% (0.9 eV). Removal energies haven't been checked against measurements, and aren't etch rates. They can jump by several eV between coverages, with how well the hole heals. Of about 1,600 whose remaining atoms another calculation also reached, a fifth were over 10% lower with the rest in its lowest known form. RPBE's removal energies can be far below the others'. In one test each on Si, TiN and HfO₂, relaxing the slabs in RPBE at its own volume raised them by 1, 5 and 19% (up to 0.65 eV), which closed under a fifth of that difference. A second search, twice as hard and from another seed, ended over 0.05 eV a cell above or below the first in 3 of 78 plain overlayers, and in 33 of 76 rebuilt layers. Those 33 differed by a median 3% of the mean reaction energy (0.04 eV), and four by over 10%. On the same structures and one k-point, VASP differed from our DFT code by a mean 0.7% in both 173 reaction energies (0.01 eV) and 100 removal energies (0.03 eV). Lower structures can still have been missed. A rebuilt layer's shift of levels depends on the structure that its search ended in, which all the methods share. In 76 such layers a second search moved it by a mean 22% (0.24 eV) in r²SCAN+rVV10, and by up to 2 eV, with a change of sign. It moved 78 plain overlayers' shifts by a mean 4%, and seven of those by 0.05 to 0.5 eV.", "lowest_structure_in_r²SCAN+rVV10": "Back bonds broken in the cell: 8. Added atoms that lie beneath a neighbour: 0. Atoms other than H, N, O, S and halogens that lie over 1.2 Å from the starting places that they best match: 3 Al (up to 1.6 Å). New bonds among the surface's own atoms: 5 Al–Al.", "reaction_energies_eV (negative is downhill)": [{"reaction": "1/2 O₂(g) → O(surface)", "mean_from_the_starting_surface": {"r²SCAN+rVV10": -4.66, "RPBE": -4.04, "rev-vdW-DF2": -4.59}, "methods_on_its_sign": "they agree", "mean_from_1_to_4_in_the_cell": {"r²SCAN+rVV10": -4.85, "RPBE": -4.16, "rev-vdW-DF2": -4.72}}, {"reaction": "O(g) → O(surface)", "mean_from_the_starting_surface": {"r²SCAN+rVV10": -7.49, "RPBE": -6.94, "rev-vdW-DF2": -7.67}, "methods_on_its_sign": "they agree"}, {"reaction": "H₂O(g) → O(surface) + H₂(g)", "mean_from_the_starting_surface": {"r²SCAN+rVV10": -2.18, "RPBE": -1.68, "rev-vdW-DF2": -2.16}, "methods_on_its_sign": "they agree"}], "taking_off_an_atom": {"about": "The energy to take one atom of the surface into the gas, alone or with ligands from within 5 Å. PET-MAD-S ranked up to 12 unlike atoms that have enough within that reach, mostly with only their own and the nearest others, and DFT relaxed what the easiest of those left behind. That had no further search, so each value is an upper bound on its reaction's energy in this cell. A lone atom was taken from a modified site. Bonds and moves are net changes, since a like atom can drop into the hole. Only these products were tried.", "from_this_surface": [{"leaves_as": "Al(g)", "its_unpaired_electrons_in_r²SCAN+rVV10": 1, "energy_eV": {"r²SCAN+rVV10": 4.21, "RPBE": 3.58, "rev-vdW-DF2": 3.86}, "methods_on_the_sign": "they agree", "bonds_cut": {"Al–Al": 5, "Al–O": 1}, "atoms_tried": 8, "largest_move_of_the_rest_Å": 0.44}, {"leaves_as": "AlO(g)", "its_unpaired_electrons_in_r²SCAN+rVV10": 1, "energy_eV": {"r²SCAN+rVV10": 6.42, "RPBE": 5.3, "rev-vdW-DF2": 5.87}, "methods_on_the_sign": "they agree", "bonds_cut": {"Al–Al": 7, "Al–O": 3}, "its_ligands": "It had none of its 1 ligand, and took 1 from other atoms.", "atoms_tried": 12, "largest_move_of_the_rest_Å": 0.39}], "from_the_starting_surface": [{"leaves_as": "Al(g)", "its_unpaired_electrons_in_r²SCAN+rVV10": 1, "energy_eV": {"r²SCAN+rVV10": 4.15, "RPBE": 3.53, "rev-vdW-DF2": 3.69}, "methods_on_the_sign": "they agree", "bonds_cut": {"Al–Al": 8}, "atoms_tried": 1, "largest_move_of_the_rest_Å": 0.09}]}, "the_modified_layer": {"about": "All in r²SCAN+rVV10, as means over each group. For the surface's own atoms, two numbers are the values before and after the modification. Bonds are judged by distance. A back bond joins two of the starting surface's atoms, other than H and terminal groups, and counts as broken once it's 25% longer or another atom has gone into it. ICOHP (more negative for a stronger covalent bond, and not a bond energy) and the bond order ICOBI come from our DFT code's own, still provisional projection, and compare only between bonds of the same elements. Bader's charges are left out where their basins are in doubt. Löwdin's depend on the projection, and show only trends.", "added_atoms": [{"atoms": "4 O, bonded to 3 Al", "height_over_those_Å": 0.64, "Bader_charge_e": -1.82, "Löwdin_charge_e": -0.81, "O–Al": {"length_Å": 1.844, "range_Å": [1.78, 1.94], "ICOHP_eV": -5.12, "ICOBI": 0.51}}], "lowest_and_highest_added_atom_over_the_starting_top_Å": [0.88, 0.92], "mean_distance_to_the_nearest_like_added_atom_Å": {"O": 2.91}, "the_surface's_atoms": [{"atoms": "5 Al, bonded to 1 O of the added atoms", "rise_Å": 0.16, "Bader_charge_e": [0.0, 0.63], "change_of_Löwdin_charge_e": 0.34, "back_bonds_an_atom": {"before": 8.0, "kept": 7.6, "broken": 0.4, "new": {"Al": 0.8}}, "kept_back_bonds": {"to": "Al", "length_Å": [2.838, 2.938], "ICOHP_eV": [-2.09, -1.7], "ICOBI": [0.324, 0.263]}}, {"atoms": "2 Al, bonded to 2 O of the added atoms", "rise_Å": 0.29, "Bader_charge_e": [0.0, null], "change_of_Löwdin_charge_e": 0.7, "back_bonds_an_atom": {"before": 8.0, "kept": 7.0, "broken": 1.0, "new": {"Al": 1.0}}, "kept_back_bonds": {"to": "Al", "length_Å": [2.837, 2.948], "ICOHP_eV": [-2.14, -1.42], "ICOBI": [0.33, 0.197]}}, {"atoms": "1 Al, bonded to 3 O of the added atoms", "rise_Å": 0.39, "Bader_charge_e": [0.0, 2.17], "change_of_Löwdin_charge_e": 1.06, "back_bonds_an_atom": {"before": 8.0, "kept": 6.0, "broken": 2.0, "new": {"Al": 2.0}}, "kept_back_bonds": {"to": "Al", "length_Å": [2.833, 2.982], "ICOHP_eV": [-2.24, -1.02], "ICOBI": [0.343, 0.12]}}], "broken_back_bonds_in_the_cell": 8}, "levels_eV": {"work_function_before_and_after": {"r²SCAN+rVV10": [4.42, 4.25], "RPBE": [4.24, 4.08], "rev-vdW-DF2": [4.44, 4.32]}, "its_change": {"r²SCAN+rVV10": -0.17, "RPBE": -0.16, "rev-vdW-DF2": -0.12}}, "other_structures": {"others_that_r²SCAN+rVV10_relaxed_to_within_0.01_to_0.2_eV_a_cell": 0}, "structure": {"about": "Relaxed in r²SCAN+rVV10, in Cartesian Å, and without its 48 deepest atoms.", "cell": [[11.281, 0.0, 0.0], [0.0, 11.281, 0.0], [0.0, 0.0, 27.0]], "added": ["O 9.25 1.30 10.98", "O 9.38 4.25 10.97", "O 0.64 2.72 10.95", "O 0.66 5.62 10.93"], "others": ["Al 10.16 5.79 10.46", "Al 10.17 2.73 10.44", "Al 9.69 8.36 10.38", "Al 9.81 10.99 10.31", "Al 7.59 4.25 10.27", "Al 7.46 1.41 10.24", "Al 1.53 4.18 10.23", "Al 1.19 9.87 10.15", "Al 1.40 7.13 10.14", "Al 1.51 1.29 10.13", "Al 4.32 1.39 10.10", "Al 4.25 4.23 10.09", "Al 4.22 7.07 10.09", "Al 7.13 7.00 10.07", "Al 4.23 9.87 10.07", "Al 7.14 9.85 10.06", "Al 5.62 2.82 8.08", "Al 5.62 5.63 8.06", "Al 11.26 8.46 8.04", "Al 2.79 2.80 8.04", "Al 5.64 0.01 8.04", "Al 5.65 8.46 8.04", "Al 2.80 5.66 8.03", "Al 11.27 0.03 8.03", "Al 2.82 11.25 8.03", "Al 2.83 8.48 8.02", "Al 8.49 5.65 7.99", "Al 8.46 2.82 7.97", "Al 8.45 8.46 7.95", "Al 8.44 11.27 7.93", "Al 11.26 2.84 7.92", "Al 11.28 5.64 7.90"]}, "run_times": ["r²SCAN+rVV10 relaxation of the starting surface in our DFT code, with other functionals' single points (80 atoms): 483 s on 16 vCPUs (AMD EPYC).", "r²SCAN+rVV10 relaxations of a gas in our DFT code, with other functionals' single points, 6 runs (1 to 3 atoms): 29 to 1,029 s each on 8 vCPUs (AMD EPYC).", "relaxations with the treatment undone, on the learned potential PET-MAD-S (1.6): 53 s on 32 vCPUs (AMD EPYC 9755).", "r²SCAN+rVV10 relaxations of the surfaces that products leave behind, in our DFT code, with other functionals' single points, 2 runs (79 to 83 atoms): 446 to 1,646 s each on 32 vCPUs (Intel Xeon).", "basin hopping on the learned potentials PET-MAD-XS and PET-MAD-S (1.6), 2 runs (84 atoms): 987 to 1,161 s each on 16 vCPUs (AMD EPYC).", "random changes to structures, with no calculation: 6 s on 4 vCPUs (AMD EPYC).", "relaxations with a learned potential, and not DFT, 2 runs (84 atoms): 1 to 19 s each on one shared H100.", "r²SCAN+rVV10 relaxations of a coverage's candidates in our DFT code, with other functionals' single points (84 atoms): 2,069 s on 32 vCPUs (Intel Xeon)."]}